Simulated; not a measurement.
{"material": "amorphous SiO₂/largely crystalline HfO₂ with an oxide layer of 50% Ba and 50% W", "family": "dipole layers between amorphous silica and largely crystalline hafnia", "design": {"dopant": "Ba", "codopant": "W", "share": 50}, "added_cations_1e14_per_cm2": {"Ba": 3.63, "W": 3.63}, "method": "Learned potentials made this structure. NEP89 quenched the two films, and PET-MAD relaxed them, and then, with every mass set to 25 u, melted the middle of the stack at 5000 K, held it at 3200 K for 4.5 ps, cooled it to 1400 K in 9 ps and then to 100 K, and relaxed it. r²SCAN at 500 eV (PAW, Γ point, dipole correction) then relaxed it for up to 12 steps, towards 0.12 eV/Å. Atoms tagged 0 stayed where the potentials put them, and those tagged 2 moved as one body. The undoped stacks' and crystalline oxides' values were calculated beforehand in the DFT code, with the same PAW files. A threshold shift is the vacuum step of a blank, which is the same stack with a layer of HfO₂, less this stack's.", "check_against_measurements": "This method missed its check: for six elements, differences between mean shifts were 0.32 V off, where 0.25 was allowed and predicting no change gives 0.44. That supports a large change's direction, and not its size. The other quantities are unchecked. No measured shift was compared for Ba. No measured shift was compared for W.", "limits": "There is no silicon channel, gate metal or fixed charge, and the layer was put at the interface by hand. The potentials have no explicit long-range electrostatics. PET-MAD's energies favour large dipoles more than r²SCAN's do, so it probably exaggerates differences between layers. The slab's free faces can set its gap. The melt's height is fixed by an assumed volume for each oxide, which the added thickness mostly repeats.", "note": "This is one small glass. Its step scatters from glass to glass by 0.6 to 1.2 V, depending on the layer, so only the mean of many is a prediction. A state's shares are as the DFT code divides it among the atoms, and another division would give other shares.", "zero_of_the_shifts": "The blank only adds HfO₂ to HfO₂, which should shift nothing, yet its vacuum step lies 0.26 ± 0.05 V from that of the stack with no layer, for an unknown cause. So the zero of these shifts is unsure by about that much, and those from the blank were mostly more negative than the measured ones.", "threshold_shift_of_all_cells_V": {"mean": -0.804, "standard_error": 0.086, "cells": 128, "mean_from_the_stack_with_no_layer": -0.54}, "r2SCAN": {"vacuum_step_hafnia_less_silica_eV": -0.428, "slab_gap_eV": 3.236, "highest_filled_state_shares": {"O": 0.95, "Si": 0.0, "Hf": 0.05, "W": 0.0, "Ba": 0.0}, "lowest_empty_state_shares": {"O": 0.4, "Si": 0.01, "Hf": 0.02, "W": 0.56, "Ba": 0.01}, "threshold_shift_V": -1.516, "largest_force_left_eV_per_angstrom": 0.96, "dopants": {"Ba": {"effective_coordination_number": 5.13, "oxygen_bond_angstrom": 2.651, "share_of_its_oxygens_on_Si": 0.5, "share_of_its_oxygens_on_Hf": 0.2}, "W": {"effective_coordination_number": 4.53, "oxygen_bond_angstrom": 1.84, "share_of_its_oxygens_on_Si": 0.26, "share_of_its_oxygens_on_Hf": 0.32}}, "Si_O_Si_bridges": 44, "oxygens_on_one_Si": 8, "O_O_bonds": 0}, "structure_from_the_learned_potentials": {"cell_angstrom": [10.5, 10.5, 30.0], "elements": "O O O O O Si Si O Si Si Si Si O O O O O O Si O O O Si O Si Si O Si Si O O O O O O Si O O O O Si O O O O Si Si Si O O O Si Si Si O O O O O O O Si O O O Si O O Si Si O O Hf Hf O Hf Hf O Hf O O O O O Hf O O O O Hf O O Hf Hf Hf Hf Hf O Hf O O Hf Hf O O O O O O O O Hf O O Hf O Hf O O O O O Hf O O Hf O O O O O Hf O O O O Hf O Hf O O O Hf O O O O O W W Ba O O O O O O W O Ba O O Ba O O Ba O W", "tags": "111000101010110100111100010011000101110011101011010100111101110001110000212121122211121111122121111122212111222222222221211111122122211121121222111111111111111111111111", "positions_angstrom": [[7.148, 0.645, 9.602], [1.338, 7.743, 9.72], [10.093, 9.076, 12.888], [3.056, 2.138, 5.171], [9.836, 2.84, 7.464], [6.588, 8.017, 8.42], [9.167, 7.793, 13.278], [6.633, 6.939, 7.216], [2.802, 8.234, 9.222], [5.746, 5.693, 6.728], [7.188, 1.324, 13.325], [9.728, 3.36, 5.909], [9.243, 9.89, 10.441], [5.72, 0.65, 13.621], [7.892, 8.933, 8.266], [0.18, 0.996, 12.004], [4.562, 0.267, 6.338], [6.863, 2.815, 7.404], [6.683, 7.324, 11.509], [2.084, 2.724, 11.25], [3.617, 5.258, 14.888], [6.654, 7.27, 9.861], [1.737, 2.535, 6.004], [1.404, 1.349, 7.081], [3.181, 6.99, 6.584], [1.004, 6.146, 9.86], [0.522, 5.616, 8.413], [4.098, 9.515, 7.205], [9.56, 10.33, 11.987], [3.598, 9.646, 12.811], [2.936, 9.624, 8.356], [5.341, 8.984, 8.094], [10.031, 4.957, 6.034], [10.032, 3.295, 10.714], [1.696, 6.51, 6.183], [0.589, 2.156, 10.896], [3.741, 8.32, 10.503], [1.314, 4.722, 12.778], [3.284, 7.019, 8.218], [5.412, 4.876, 8.09], [4.378, 0.572, 12.739], [0.746, 1.386, 9.483], [6.948, 2.172, 11.867], [1.871, 3.975, 6.773], [9.041, 4.594, 12.883], [6.883, 3.196, 5.809], [10.353, 5.364, 12.477], [2.422, 4.245, 11.668], [3.531, 8.483, 6.082], [7.908, 5.737, 16.539], [0.426, 2.668, 5.049], [4.173, 8.33, 12.047], [5.512, 3.273, 8.204], [0.095, 1.511, 8.036], [10.307, 6.005, 10.948], [8.214, 7.505, 11.996], [2.265, 5.275, 10.402], [10.354, 6.683, 13.497], [6.562, 4.777, 5.679], [4.825, 0.815, 11.175], [8.18, 0.172, 12.745], [8.447, 10.236, 9.068], [9.449, 0.382, 7.938], [4.343, 6.039, 6.004], [8.344, 2.953, 5.201], [6.172, 1.508, 10.591], [5.694, 2.825, 9.731], [5.787, 8.559, 12.015], [0.892, 5.282, 6.874], [4.426, 1.811, 5.962], [4.299, 2.592, 7.385], [5.72, 2.302, 5.114], [7.408, 1.832, 24.521], [0.457, 2.86, 20.731], [2.155, 0.688, 24.941], [0.338, 8.102, 20.806], [3.907, 1.838, 24.521], [5.605, 9.513, 21.29], [9.16, 0.257, 19.718], [2.152, 5.942, 24.949], [0.404, 3.091, 22.942], [9.155, 8.381, 24.89], [2.522, 6.482, 17.516], [0.24, 9.469, 19.325], [3.958, 2.743, 20.721], [5.659, 0.688, 24.944], [1.016, 2.602, 15.093], [3.291, 1.575, 13.428], [3.943, 0.9, 19.246], [7.407, 2.816, 20.783], [9.153, 4.252, 21.27], [0.402, 5.617, 23.134], [3.902, 7.092, 24.518], [2.024, 0.138, 19.572], [9.155, 9.749, 23.412], [5.742, 5.472, 19.691], [7.378, 8.053, 20.83], [4.336, 3.875, 19.111], [9.099, 5.501, 19.692], [2.771, 8.74, 18.932], [9.152, 5.94, 24.951], [0.404, 1.834, 24.522], [5.656, 9.753, 23.416], [7.423, 1.402, 19.19], [5.654, 5.944, 24.948], [2.178, 9.534, 21.27], [1.66, 10.325, 15.282], [2.198, 4.242, 21.091], [7.407, 0.366, 23.123], [5.654, 3.13, 24.896], [9.155, 3.126, 24.904], [2.154, 9.755, 23.412], [2.151, 8.383, 24.884], [0.404, 8.343, 22.931], [7.405, 7.089, 24.521], [0.404, 0.37, 23.126], [9.154, 4.499, 23.429], [7.414, 3.089, 22.942], [5.651, 8.384, 24.89], [7.573, 9.458, 19.408], [3.905, 8.344, 22.932], [0.236, 6.708, 19.243], [1.933, 5.628, 19.489], [2.047, 6.969, 21.034], [2.179, 1.717, 20.934], [5.819, 0.115, 19.606], [0.389, 1.42, 19.2], [7.409, 8.338, 22.934], [3.904, 5.616, 23.135], [3.917, 8.576, 16.294], [3.908, 0.37, 23.128], [5.654, 4.504, 23.426], [2.156, 3.129, 24.896], [9.175, 1.745, 21.079], [9.131, 6.959, 21.147], [5.705, 4.211, 21.296], [0.403, 7.091, 24.518], [5.39, 6.407, 17.363], [3.889, 8.065, 20.798], [9.153, 0.683, 24.942], [9.18, 9.511, 21.339], [7.406, 5.616, 23.134], [2.152, 4.502, 23.425], [3.906, 3.092, 22.939], [3.902, 4.332, 12.29], [0.324, 4.227, 19.219], [8.308, 7.79, 14.638], [7.704, 2.054, 14.606], [3.959, 7.644, 17.757], [4.815, 5.385, 13.601], [7.938, 4.435, 10.559], [5.66, 6.938, 21.165], [5.976, 4.233, 14.212], [3.424, 1.799, 16.33], [3.9, 6.39, 19.556], [6.096, 5.936, 12.034], [3.678, 7.043, 12.845], [2.307, 1.428, 15.028], [5.709, 6.891, 14.623], [9.23, 3.783, 15.256], [7.425, 4.157, 19.257], [7.426, 6.635, 19.346], [5.276, 3.53, 16.662], [5.114, 8.632, 19.0], [5.684, 1.673, 21.0], [2.039, 7.697, 14.781], [6.971, 8.569, 16.847], [7.005, 7.143, 15.901]]}, "structure_after_r2SCAN": {"cell_angstrom": [10.5, 10.5, 30.0], "elements": "O O O O O Si Si O Si Si Si Si O O O O O O Si O O O Si O Si Si O Si Si O O O O O O Si O O O O Si O O O O Si Si Si O O O Si Si Si O O O O O O O Si O O O Si O O Si Si O O Hf Hf O Hf Hf O Hf O O O O O Hf O O O O Hf O O Hf Hf Hf Hf Hf O Hf O O Hf Hf O O O O O O O O Hf O O Hf O Hf O O O O O Hf O O Hf O O O O O Hf O O O O Hf O Hf O O O Hf O O O O O W W Ba O O O O O O W O Ba O O Ba O O Ba O W", "tags": "111000101010110100111100010011000101110011101011010100111101110001110000212121122211121111122121111122212111222222222221211111122122211121121222111111111111111111111111", "positions_angstrom": [[7.084, 0.633, 9.581], [1.334, 7.744, 9.707], [10.248, 9.087, 12.628], [3.056, 2.138, 5.171], [9.836, 2.84, 7.464], [6.588, 8.017, 8.42], [9.244, 7.89, 13.057], [6.633, 6.939, 7.216], [2.798, 8.237, 9.22], [5.746, 5.693, 6.728], [7.268, 1.334, 13.306], [9.728, 3.36, 5.909], [9.265, 10.022, 10.392], [5.793, 0.667, 13.614], [7.892, 8.933, 8.266], [0.29, 1.067, 11.985], [4.562, 0.267, 6.338], [6.863, 2.815, 7.404], [6.718, 7.359, 11.463], [2.162, 2.817, 11.274], [3.661, 5.433, 14.878], [6.614, 7.247, 9.829], [1.737, 2.535, 6.004], [1.404, 1.349, 7.081], [3.181, 6.99, 6.584], [1.024, 6.141, 9.866], [0.522, 5.616, 8.413], [4.098, 9.515, 7.205], [9.655, 10.422, 11.921], [3.62, 9.716, 12.782], [2.936, 9.624, 8.356], [5.341, 8.984, 8.094], [10.031, 4.957, 6.034], [10.091, 3.351, 10.719], [1.696, 6.51, 6.183], [0.677, 2.239, 10.888], [3.742, 8.366, 10.49], [1.394, 4.815, 12.816], [3.284, 7.019, 8.218], [5.412, 4.876, 8.09], [4.4, 0.638, 12.82], [0.78, 1.454, 9.472], [6.998, 2.161, 11.84], [1.871, 3.975, 6.773], [9.111, 4.58, 12.953], [6.883, 3.196, 5.809], [10.399, 5.366, 12.513], [2.521, 4.338, 11.72], [3.531, 8.483, 6.082], [8.398, 6.564, 16.481], [0.426, 2.668, 5.049], [4.218, 8.409, 12.017], [5.512, 3.273, 8.204], [0.095, 1.511, 8.036], [10.35, 5.986, 10.971], [8.289, 7.523, 11.789], [2.319, 5.326, 10.419], [10.334, 6.74, 13.452], [6.562, 4.777, 5.679], [4.797, 0.912, 11.241], [8.301, 0.213, 12.738], [8.415, 10.263, 9.048], [9.449, 0.382, 7.938], [4.343, 6.039, 6.004], [8.344, 2.953, 5.201], [6.154, 1.526, 10.599], [5.687, 2.839, 9.734], [5.837, 8.614, 11.952], [0.892, 5.282, 6.874], [4.426, 1.811, 5.962], [4.299, 2.592, 7.385], [5.72, 2.302, 5.114], [7.767, 2.794, 24.047], [0.774, 3.797, 20.273], [2.514, 1.651, 24.466], [0.719, 9.069, 20.316], [4.267, 2.801, 24.046], [5.952, 10.457, 20.823], [9.493, 1.206, 19.246], [2.511, 6.904, 24.474], [0.764, 4.054, 22.468], [9.514, 9.344, 24.416], [2.859, 7.25, 17.122], [0.581, 10.44, 18.825], [4.293, 3.686, 20.318], [6.019, 1.651, 24.47], [0.705, 2.531, 14.838], [3.346, 1.603, 13.645], [4.35, 1.893, 18.68], [7.744, 3.773, 20.318], [9.508, 5.207, 20.782], [0.762, 6.58, 22.66], [4.262, 8.055, 24.044], [2.33, 1.135, 18.919], [9.515, 10.712, 22.938], [6.08, 6.435, 19.219], [7.752, 8.993, 20.38], [4.48, 4.836, 18.693], [9.457, 6.466, 19.195], [2.991, 9.645, 18.313], [9.512, 6.902, 24.477], [0.764, 2.797, 24.047], [6.016, 10.716, 22.941], [7.765, 2.36, 18.681], [6.014, 6.907, 24.474], [2.584, 10.504, 20.704], [1.251, 10.27, 14.916], [2.53, 5.169, 20.705], [7.767, 1.329, 22.649], [6.014, 4.093, 24.421], [9.515, 4.089, 24.43], [2.514, 10.718, 22.938], [2.511, 9.346, 24.41], [0.763, 9.306, 22.457], [7.765, 8.052, 24.046], [0.763, 1.333, 22.652], [9.514, 5.462, 22.955], [7.774, 4.052, 22.468], [6.01, 9.347, 24.416], [7.907, 10.394, 18.946], [4.265, 9.306, 22.458], [0.63, 7.644, 18.784], [2.314, 6.526, 19.12], [2.405, 7.928, 20.61], [2.517, 2.657, 20.343], [6.176, 1.049, 19.147], [0.662, 2.4, 18.69], [7.769, 9.301, 22.46], [4.263, 6.579, 22.661], [4.118, 9.253, 15.739], [4.268, 1.332, 22.654], [6.014, 5.467, 22.952], [2.516, 4.092, 24.422], [9.502, 2.687, 20.614], [9.512, 7.912, 20.656], [6.022, 5.147, 20.81], [0.762, 8.054, 24.044], [5.693, 7.248, 17.076], [4.24, 9.034, 20.372], [9.513, 1.646, 24.468], [9.545, 10.462, 20.859], [7.766, 6.578, 22.66], [2.511, 5.465, 22.95], [4.266, 4.054, 22.464], [3.991, 4.437, 12.362], [0.699, 5.155, 18.769], [8.304, 8.177, 14.296], [7.772, 2.118, 14.546], [4.177, 8.567, 17.338], [4.951, 5.564, 13.656], [7.96, 4.444, 10.632], [6.021, 7.893, 20.69], [6.036, 4.379, 14.376], [2.644, 1.609, 16.587], [4.231, 7.378, 19.139], [6.165, 5.968, 12.022], [3.756, 7.126, 12.83], [1.958, 1.351, 14.937], [5.884, 7.057, 14.494], [8.94, 3.99, 15.435], [7.759, 5.103, 18.814], [7.77, 7.587, 18.908], [4.609, 3.586, 16.497], [5.365, 9.623, 18.508], [6.035, 2.612, 20.526], [2.033, 7.714, 14.68], [7.288, 9.236, 16.427], [7.191, 7.675, 15.768]]}, "run_times": ["melt and quench of 2 cells with the learned potential PET-MAD, 64 runs (168 atoms): 2,217 to 6,016 s each on 4 vCPUs (AMD EPYC, Intel Xeon).", "r²SCAN relaxation, 128 runs (168 atoms): 144 to 1,282 s each on 16 vCPUs (AMD EPYC, Intel Xeon).", "HSE06 single point, 4 runs (168 atoms): 447 to 1,241 s each on 16 vCPUs (AMD EPYC, Intel Xeon)."]}